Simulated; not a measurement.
{"formula": "BiNiO3", "space_group": "P-1", "property": "shifts of the vibrations at Γ with pressure", "method": {"name": "harmonic modes at Γ, from force constants by displacements in r²SCAN+U, in cells with 2% less and more volume, with the shape and atoms relaxed, in the same magnetic order", "program": "The DFT code, with our own scripts for the modes and their slopes", "known_error": "We haven't tested a magnet's slopes against measurement, but in 14 insulators without moments, half of 62 measured slopes, all under 10 cm⁻¹ per GPa, were met within 0.4."}, "notes": ["A Grüneisen parameter is −d ln ν/d ln V, and a slope is that times the frequency over the bulk modulus, both at zero pressure and 0 K.", "In our tests, two codes' Grüneisen parameters differed by up to 0.15 for lines above 170 cm⁻¹, and mostly by up to 0.4 for those from 90 to 150, and none under 90 was compared. For a line near 90 cm⁻¹ that pressure softens fast, they were −5.9 and −4.4.", "Polar modes are taken at their transverse frequencies.", "The cell's angles change too, so the axes' changes needn't add up to the volume's.", "The vibrations are calculated without spin–orbit coupling, which can shift them with such heavy atoms.", "The remaining notes are on the crystal's structure and ground state.", "The measured crystal that matches it was made under high pressure, and may be only metastable at normal pressure.", "In our tests on oxides of divalent Mn or Ni, the gap in r²SCAN with a U was mostly too narrow, by up to 1.8 eV.", "r²SCAN+U can choose the wrong magnetic order, or give one to a crystal that really has none."], "values": {"highest_mode_slope_cm-1_per_GPa": 2.5, "highest_mode_gruneisen_parameter": 0.53, "least_gruneisen_parameter_of_modes_from_50_cm-1": -2.1, "modes": [{"frequency_cm-1": 73, "symmetry": "Au", "allowed_in": "infrared", "gruneisen_parameter": -1.1, "slope_cm-1_per_GPa": -0.6, "kinetic_energy_and_motion": "Bi 92%"}, {"frequency_cm-1": 78, "symmetry": "Ag", "allowed_in": "Raman", "gruneisen_parameter": 1.3, "slope_cm-1_per_GPa": 0.9, "kinetic_energy_and_motion": "Bi 98%"}, {"frequency_cm-1": 86, "symmetry": "Ag", "allowed_in": "Raman", "gruneisen_parameter": 1.0, "slope_cm-1_per_GPa": 0.7, "kinetic_energy_and_motion": "Bi 98%"}, {"frequency_cm-1": 90, "symmetry": "Au", "allowed_in": "infrared", "gruneisen_parameter": 2.1, "slope_cm-1_per_GPa": 1.6, "kinetic_energy_and_motion": "Bi 68%, Ni 23%"}, {"frequency_cm-1": 102, "symmetry": "Au", "allowed_in": "infrared", "gruneisen_parameter": 1.5, "slope_cm-1_per_GPa": 1.3, "kinetic_energy_and_motion": "Bi 75%, Ni 17%"}, {"frequency_cm-1": 110, "symmetry": "Ag", "allowed_in": "Raman", "gruneisen_parameter": -2.1, "slope_cm-1_per_GPa": -2.0, "kinetic_energy_and_motion": "Bi 93%"}, {"frequency_cm-1": 131, "symmetry": "Au", "allowed_in": "infrared", "gruneisen_parameter": -0.8, "slope_cm-1_per_GPa": -0.9, "kinetic_energy_and_motion": "Ni 37%, O 34%, Bi 29%"}, {"frequency_cm-1": 134, "symmetry": "Ag", "allowed_in": "Raman", "gruneisen_parameter": 0.2, "slope_cm-1_per_GPa": 0.3, "kinetic_energy_and_motion": "Bi 89%"}, {"frequency_cm-1": 140, "symmetry": "Au", "allowed_in": "infrared", "gruneisen_parameter": 4.5, "slope_cm-1_per_GPa": 5.2, "kinetic_energy_and_motion": "Ni 79%"}, {"frequency_cm-1": 141, "symmetry": "Ag", "allowed_in": "Raman", "gruneisen_parameter": 0.3, "slope_cm-1_per_GPa": 0.3, "kinetic_energy_and_motion": "Bi 93%"}, {"frequency_cm-1": 150, "symmetry": "Ag", "allowed_in": "Raman", "gruneisen_parameter": 0.5, "slope_cm-1_per_GPa": 0.6, "kinetic_energy_and_motion": "Bi 94%"}, {"frequency_cm-1": 165, "symmetry": "Au", "allowed_in": "infrared", "gruneisen_parameter": 1.2, "slope_cm-1_per_GPa": 1.6, "kinetic_energy_and_motion": "Ni 78%"}, {"frequency_cm-1": 170, "symmetry": "Au", "allowed_in": "infrared", "gruneisen_parameter": 0.38, "slope_cm-1_per_GPa": 0.5, "kinetic_energy_and_motion": "Ni 51%, O 26%, Bi 23%"}, {"frequency_cm-1": 180, "symmetry": "Au", "allowed_in": "infrared", "gruneisen_parameter": 0.51, "slope_cm-1_per_GPa": 0.8, "kinetic_energy_and_motion": "Ni 67%, O 20%"}, {"frequency_cm-1": 185, "symmetry": "Au", "allowed_in": "infrared", "gruneisen_parameter": 1.02, "slope_cm-1_per_GPa": 1.6, "kinetic_energy_and_motion": "Ni 82%"}, {"frequency_cm-1": 192, "symmetry": "Au", "allowed_in": "infrared", "gruneisen_parameter": 1.54, "slope_cm-1_per_GPa": 2.5, "kinetic_energy_and_motion": "Ni 77%, O 17%"}, {"frequency_cm-1": 221, "symmetry": "Au", "allowed_in": "infrared", "gruneisen_parameter": 2.41, "slope_cm-1_per_GPa": 4.4, "kinetic_energy_and_motion": "Ni 86%"}, {"frequency_cm-1": 235, "symmetry": "Au", "allowed_in": "infrared", "gruneisen_parameter": 1.94, "slope_cm-1_per_GPa": 3.8, "kinetic_energy_and_motion": "Ni 88%"}, {"frequency_cm-1": 242, "symmetry": "Au", "allowed_in": "infrared", "gruneisen_parameter": 0.35, "slope_cm-1_per_GPa": 0.7, "kinetic_energy_and_motion": "O 61%, Ni 38%"}, {"frequency_cm-1": 255, "symmetry": "Ag", "allowed_in": "Raman", "gruneisen_parameter": 1.21, "slope_cm-1_per_GPa": 2.6, "kinetic_energy_and_motion": "O 98%"}, {"frequency_cm-1": 261, "symmetry": "Au", "allowed_in": "infrared", "gruneisen_parameter": 1.3, "slope_cm-1_per_GPa": 2.8, "kinetic_energy_and_motion": "Ni 61%, O 27%"}, {"frequency_cm-1": 262, "symmetry": "Au", "allowed_in": "infrared", "gruneisen_parameter": 1.21, "slope_cm-1_per_GPa": 2.6, "kinetic_energy_and_motion": "Ni 67%, O 29%"}, {"frequency_cm-1": 277, "symmetry": "Au", "allowed_in": "infrared", "gruneisen_parameter": 0.68, "slope_cm-1_per_GPa": 1.6, "kinetic_energy_and_motion": "Ni 65%, O 28%"}, {"frequency_cm-1": 283, "symmetry": "Ag", "allowed_in": "Raman", "gruneisen_parameter": 1.06, "slope_cm-1_per_GPa": 2.5, "kinetic_energy_and_motion": "O 95%"}, {"frequency_cm-1": 290, "symmetry": "Au", "allowed_in": "infrared", "gruneisen_parameter": 0.38, "slope_cm-1_per_GPa": 0.9, "kinetic_energy_and_motion": "Ni 56%, O 39%"}, {"frequency_cm-1": 301, "symmetry": "Au", "allowed_in": "infrared", "gruneisen_parameter": 1.04, "slope_cm-1_per_GPa": 2.6, "kinetic_energy_and_motion": "O 47%, Ni 46%"}, {"frequency_cm-1": 302, "symmetry": "Ag", "allowed_in": "Raman", "gruneisen_parameter": 0.7, "slope_cm-1_per_GPa": 1.8, "kinetic_energy_and_motion": "O 99%; stretches Ni–O and Bi–O"}, {"frequency_cm-1": 305, "symmetry": "Ag", "allowed_in": "Raman", "gruneisen_parameter": 1.76, "slope_cm-1_per_GPa": 4.5, "kinetic_energy_and_motion": "O 96%; stretches Ni–O and Bi–O"}, {"frequency_cm-1": 321, "symmetry": "Au", "allowed_in": "infrared", "gruneisen_parameter": 0.79, "slope_cm-1_per_GPa": 2.1, "kinetic_energy_and_motion": "O 89%; stretches Bi–O"}, {"frequency_cm-1": 328, "symmetry": "Au", "allowed_in": "infrared", "gruneisen_parameter": 1.38, "slope_cm-1_per_GPa": 3.8, "kinetic_energy_and_motion": "O 73%, Ni 21%; stretches Ni–O"}, {"frequency_cm-1": 328, "symmetry": "Ag", "allowed_in": "Raman", "gruneisen_parameter": 1.43, "slope_cm-1_per_GPa": 3.9, "kinetic_energy_and_motion": "O 100%"}, {"frequency_cm-1": 338, "symmetry": "Ag", "allowed_in": "Raman", "gruneisen_parameter": 0.73, "slope_cm-1_per_GPa": 2.1, "kinetic_energy_and_motion": "O 96%; stretches Ni–O and Bi–O"}, {"frequency_cm-1": 348, "symmetry": "Ag", "allowed_in": "Raman", "gruneisen_parameter": 0.69, "slope_cm-1_per_GPa": 2.0, "kinetic_energy_and_motion": "O 97%; stretches Bi–O and Ni–O"}, {"frequency_cm-1": 358, "symmetry": "Au", "allowed_in": "infrared", "gruneisen_parameter": 1.24, "slope_cm-1_per_GPa": 3.7, "kinetic_energy_and_motion": "O 84%; stretches Ni–O"}, {"frequency_cm-1": 369, "symmetry": "Au", "allowed_in": "infrared", "gruneisen_parameter": 1.4, "slope_cm-1_per_GPa": 4.3, "kinetic_energy_and_motion": "O 85%; stretches Ni–O"}, {"frequency_cm-1": 372, "symmetry": "Ag", "allowed_in": "Raman", "gruneisen_parameter": 0.32, "slope_cm-1_per_GPa": 1.0, "kinetic_energy_and_motion": "O 99%; stretches Bi–O"}, {"frequency_cm-1": 380, "symmetry": "Ag", "allowed_in": "Raman", "gruneisen_parameter": 0.99, "slope_cm-1_per_GPa": 3.1, "kinetic_energy_and_motion": "O 100%; stretches Ni–O"}, {"frequency_cm-1": 381, "symmetry": "Au", "allowed_in": "infrared", "gruneisen_parameter": 1.28, "slope_cm-1_per_GPa": 4.1, "kinetic_energy_and_motion": "O 87%; stretches Ni–O"}, {"frequency_cm-1": 388, "symmetry": "Ag", "allowed_in": "Raman", "gruneisen_parameter": 1.71, "slope_cm-1_per_GPa": 5.5, "kinetic_energy_and_motion": "O 100%; stretches Ni–O"}, {"frequency_cm-1": 405, "symmetry": "Au", "allowed_in": "infrared", "gruneisen_parameter": 1.39, "slope_cm-1_per_GPa": 4.7, "kinetic_energy_and_motion": "O 88%; stretches Ni–O and Bi–O"}, {"frequency_cm-1": 418, "symmetry": "Ag", "allowed_in": "Raman", "gruneisen_parameter": 0.74, "slope_cm-1_per_GPa": 2.6, "kinetic_energy_and_motion": "O 99%; stretches Bi–O"}, {"frequency_cm-1": 422, "symmetry": "Au", "allowed_in": "infrared", "gruneisen_parameter": 1.62, "slope_cm-1_per_GPa": 5.7, "kinetic_energy_and_motion": "O 86%; stretches Ni–O"}, {"frequency_cm-1": 438, "symmetry": "Au", "allowed_in": "infrared", "gruneisen_parameter": 1.37, "slope_cm-1_per_GPa": 5.0, "kinetic_energy_and_motion": "O 86%; stretches Ni–O"}, {"frequency_cm-1": 443, "symmetry": "Ag", "allowed_in": "Raman", "gruneisen_parameter": 0.86, "slope_cm-1_per_GPa": 3.2, "kinetic_energy_and_motion": "O 99%; stretches Bi–O and Ni–O"}, {"frequency_cm-1": 454, "symmetry": "Au", "allowed_in": "infrared", "gruneisen_parameter": 1.11, "slope_cm-1_per_GPa": 4.2, "kinetic_energy_and_motion": "O 92%; stretches Ni–O"}, {"frequency_cm-1": 473, "symmetry": "Au", "allowed_in": "infrared", "gruneisen_parameter": 0.95, "slope_cm-1_per_GPa": 3.8, "kinetic_energy_and_motion": "O 96%; stretches Ni–O and Bi–O"}, {"frequency_cm-1": 488, "symmetry": "Ag", "allowed_in": "Raman", "gruneisen_parameter": 0.6, "slope_cm-1_per_GPa": 2.5, "kinetic_energy_and_motion": "O 98%; stretches Bi–O and Ni–O"}, {"frequency_cm-1": 497, "symmetry": "Ag", "allowed_in": "Raman", "gruneisen_parameter": 0.72, "slope_cm-1_per_GPa": 3.0, "kinetic_energy_and_motion": "O 97%; stretches Bi–O"}, {"frequency_cm-1": 500, "symmetry": "Au", "allowed_in": "infrared", "gruneisen_parameter": 0.65, "slope_cm-1_per_GPa": 2.7, "kinetic_energy_and_motion": "O 96%; stretches Ni–O and Bi–O"}, {"frequency_cm-1": 514, "symmetry": "Ag", "allowed_in": "Raman", "gruneisen_parameter": 0.5, "slope_cm-1_per_GPa": 2.2, "kinetic_energy_and_motion": "O 100%; stretches Bi–O and Ni–O"}, {"frequency_cm-1": 515, "symmetry": "Au", "allowed_in": "infrared", "gruneisen_parameter": 0.79, "slope_cm-1_per_GPa": 3.4, "kinetic_energy_and_motion": "O 96%; stretches Bi–O"}, {"frequency_cm-1": 524, "symmetry": "Au", "allowed_in": "infrared", "gruneisen_parameter": 0.96, "slope_cm-1_per_GPa": 4.2, "kinetic_energy_and_motion": "O 97%; stretches Ni–O and Bi–O"}, {"frequency_cm-1": 530, "symmetry": "Ag", "allowed_in": "Raman", "gruneisen_parameter": 0.79, "slope_cm-1_per_GPa": 3.5, "kinetic_energy_and_motion": "O 98%; stretches Bi–O"}, {"frequency_cm-1": 539, "symmetry": "Ag", "allowed_in": "Raman", "gruneisen_parameter": 0.77, "slope_cm-1_per_GPa": 3.5, "kinetic_energy_and_motion": "O 98%; stretches Bi–O and Ni–O"}, {"frequency_cm-1": 540, "symmetry": "Au", "allowed_in": "infrared", "gruneisen_parameter": 0.63, "slope_cm-1_per_GPa": 2.9, "kinetic_energy_and_motion": "O 96%; stretches Bi–O and Ni–O"}, {"frequency_cm-1": 557, "symmetry": "Ag", "allowed_in": "Raman", "gruneisen_parameter": 0.71, "slope_cm-1_per_GPa": 3.3, "kinetic_energy_and_motion": "O 99%; stretches Ni–O and Bi–O"}, {"frequency_cm-1": 559, "symmetry": "Au", "allowed_in": "infrared", "gruneisen_parameter": 0.53, "slope_cm-1_per_GPa": 2.5, "kinetic_energy_and_motion": "O 98%; stretches Bi–O"}], "bulk_modulus_GPa": 120, "percent_change_of_axes_for_1_percent_of_volume": {"a": 0.31, "b": 0.22, "c": 0.48}}, "structure": {"cell": {"a": 5.403, "b": 5.666, "c": 7.734, "alpha": 87.88, "beta": 90.04, "gamma": 88.29}, "sites": [["Bi", "2i", 0.0086, 0.4451, 0.2311], ["Bi", "2i", 0.4891, 0.9406, 0.2773], ["Ni", "1a", 0, 0, 0], ["Ni", "1b", 0, 0, 0.5], ["Ni", "1e", 0.5, 0.5, 0], ["Ni", "1h", 0.5, 0.5, 0.5], ["O", "2i", 0.1434, 0.9651, 0.7494], ["O", "2i", 0.1659, 0.672, 0.0306], ["O", "2i", 0.2151, 0.7301, 0.4128], ["O", "2i", 0.3169, 0.1658, 0.0859], ["O", "2i", 0.3281, 0.1874, 0.4565], ["O", "2i", 0.3933, 0.4219, 0.7589]], "relaxed_in": "r²SCAN+U (U = 2.4 eV on Ni)", "starting_structure": "a measured one from the Crystallography Open Database"}, "ground_state": {"method": "r²SCAN+U", "program": "dft", "energy_above_hull_meV_per_atom": 26, "magnetic_order": "ferrimagnetic"}, "notes_on_the_results": {"notes": ["A separate calculation of its harmonic spectrum, by frozen waves, found no imaginary mode at its own wavevectors.", "The remaining notes are on the crystal's structure and ground state.", "Its opposed Ni moments are equal, as in an antiferromagnet, and it counts as ferrimagnetic only because no symmetry relates their sites."]}, "run_times": {"this_property": ["r²SCAN+U relaxation in a fixed cell, 11 runs (20 atoms, 168 k-points, spin-polarised): from 98 s (2 steps) to 6.3 min (7 steps) on 16 vCPUs (Intel Xeon), summing to 35 min.", "r²SCAN+U finite-difference Γ-point phonons with their ground state, 3 runs (20 atoms, 96 k-points, spin-polarised): 26 to 44 min each on 16 vCPUs (Intel Xeon), summing to 1.8 h.", "Together these used 37 vCPU-hours."]}}